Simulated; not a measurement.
{"formula": "VOI2", "space_group": "Immm", "property": "relaxed structure and formation energy", "method": {"name": "r²SCAN+U+rVV10 (U = 1 eV on V)", "program": "dft", "known_error": "On oxides and halides with a U in our tests, it missed measured formation enthalpies by 0.03 eV per atom and volumes by 2% on average. Its competing phases and elements may have used any of our builds. Put on one zero, their energies agreed within 0.13 meV per atom in nine of ten, but about one magnetic run in fifty ended in another state."}, "notes": ["The values with spin–orbit coupling rest on a further run, with no atom moved and the spins started along c. All the others leave it out.", "The hull is built from a list of measured and predicted phases of these elements, in the same method. Most of those were relaxed by a learned potential and then loosely by DFT, which in a few left the potential's cell as it was.", "The energies of the metals with a U, and of O₂, F₂ and Cl₂, each have a shift that is fitted to measured formation enthalpies.", "The formation energy is relative to V's fitted energy, O₂'s fitted energy and solid I₂.", "r²SCAN+U+rVV10 can choose the wrong magnetic order, or give one to a crystal that really has none.", "A U can give moments to a compound with one d electron that really has none, as it does the metal SrVO₃, and VO₂, whose ions really pair."], "caution": "Some of these results are doubtful; see the notes after them.", "structure": {"cell": {"a": 3.616, "b": 3.977, "c": 14.048}, "sites": [["V", "2a", 0, 0, 0], ["O", "2b", 0, 0.5, 0.5], ["I", "4j", 0.5, 0, 0.3615]], "relaxed_in": "r²SCAN+U+rVV10 (U = 1 eV on V)", "before_relaxation": {"source": "a calculated one from the Open Quantum Materials Database", "space_group": "C2/m", "cell": {"a": 14.905, "b": 3.661, "c": 4.002, "beta": 104.88}, "sites": [["V", "2a", 0, 0, 0], ["O", "2b", 0, 0.5, 0], ["I", "4i", 0.1364, 0, 0.6305]]}}, "values": {"formation_energy_eV_per_atom": -1.158, "energy_above_hull_meV_per_atom": 90, "band_gap_eV": 0.0, "states_at_fermi_level_per_eV_per_atom": 0.09, "unenhanced_sommerfeld_coefficient_mJ_per_K2_per_mol_of_atoms": 0.21, "density_g_per_cm3": 5.27, "volume_Å3_per_atom": 25.25, "magnetic_order": "antiferromagnetic", "kind_of_order_is_decided_in_this_method": false, "net_moment_μB_per_formula_unit": 0.0, "formation_energy_with_spin_orbit_eV_per_atom": -1.152, "band_gap_with_spin_orbit_eV": 0.0, "states_at_fermi_level_with_spin_orbit_per_eV_per_atom": 0.08, "dimensions_of_bonding": 2, "is_polar": false, "nearest_neighbours_Å": {"V–O": 1.81, "V–I": 2.78}, "neighbours": {"V": "2 O at 1.81 Å (180° apart) and 4 I at 2.78 Å [VO₂I₄ octahedron]", "O": "2 V at 1.81 Å (180° apart)", "I": "2 V at 2.78 Å (91° apart)"}, "shortest_distances_of_other_pairs_Å": {"V–V": 3.62}, "lowest_mixture_of_other_formulas": [{"formula": "V2O3", "space_group": "C2/c", "share_of_atoms": 0.417, "formation_energy_eV_per_atom": -2.526, "structure_is_from": "the Materials Project"}, {"formula": "VI3", "space_group": "P-1", "share_of_atoms": 0.333, "formation_energy_eV_per_atom": -0.585, "structure_is_by_analogy": true}, {"formula": "I2", "share_of_atoms": 0.25}], "energy_above_that_mixture_meV_per_atom": 90}, "notes_on_the_results": {"notes": ["DFT reaches this structure both by itself and after a learned potential has taken the relaxation's first steps. No distortion of lower symmetry was looked for, except any that an order of spins or orbitals brings, so the crystal may be unstable against one.", "The states at the Fermi level are averaged over about 0.1 eV. Its bands overlap so little that this average may be what gives it most of them, so they and the Sommerfeld coefficient are only rough.", "The crystal's relaxation began in space group C2/m with 4 atoms in the primitive cell, and ended within 0.03 Å of the higher symmetry of space group Immm.", "Through its 2 O and 4 I, V shares edges with 2 V, and corners with 2 V (V–O–V 180°).", "The strongest bonds, judged by their lengths, form layers, and the shortest contact between those is I–I at 4.13 Å.", "No other structure of this formula was found to lie lower.", "The magnetic order is undecided, since the lowest states are too close to rank with confidence.", "Occupations of the d shells' natural orbitals, out of 1 for each spin, with U = 1 eV on V: V, majority 0.99, 0.43, 0.40, 0.36, 0.33 and minority 0.29, 0.27, 0.17 × 2, 0.05.", "The electrons with a U may settle in several states, and this is the lowest that a search found in this cell.", "It has no gap, as the valence and conduction bands overlap, by at least 0.20 eV.", "With spin–orbit coupling it has no gap, as the valence and conduction bands overlap by at least 0.12 eV. Without it there is none, as they overlap by at least 0.20 eV. The two overlaps come from different k-points, so a change in them needn't all be the coupling's.", "The crystal comes out as a metal with its U, which suits insulators: a U favours moments, and an order of charges or orbitals that would open a gap can be missed."]}, "run_times": {"relaxation_and_ground_state": ["The learned potential PET-OMat, first guess at the structure, which DFT may not use (4 atoms): 10 s on 4 vCPUs (AMD EPYC).", "r²SCAN+U+rVV10 single point, 16 runs: from 7 s (4 atoms, 100 k-points, spin-polarised) to 17 s (4 atoms, 384 k-points, spin-polarised, light settings) on 4 vCPUs, summing to 3.0 min.", "r²SCAN+U+rVV10 single point, 5 runs (spin-polarised, light settings): from 8 s (8 atoms, 100 k-points) to 31 s (16 atoms, 96 k-points) on 16 vCPUs (Intel Xeon), summing to 79 s.", "r²SCAN+U+rVV10 search for the lowest filling of the orbitals, 3 runs (spin-polarised, light settings): from 13 s (4 atoms, 25 k-points) to 16 s (8 atoms, 18 k-points) on 4 vCPUs (Intel Xeon), summing to 44 s.", "r²SCAN+U+rVV10 relaxation, 6 runs (spin-polarised): from 8 s (4 atoms, 144 k-points, 4 steps) to 52 s (4 atoms, 2,240 k-points, 5 steps) on 16 vCPUs, summing to 2.5 min.", "r²SCAN+U+rVV10 single point with band energies, 4 runs (8 atoms, 1,120 k-points, spin-polarised): from 26 s (bands at 206 k-points) to 69 s (bands at 621 k-points) on 16 vCPUs, summing to 3.1 min.", "r²SCAN+U+rVV10 single point with density of states (8 atoms, 98 k-points, 784-point k-mesh for the density of states, spin-polarised): 17 s on 16 vCPUs (Intel Xeon).", "r²SCAN+U+rVV10+SOC single point with density of states (8 atoms, 98 k-points, 784-point k-mesh for the density of states): 1.8 min on 16 vCPUs (AMD EPYC).", "r²SCAN+U+rVV10+SOC single point with band energies (8 atoms, 98 k-points, bands at 14 k-points): 29 s on 16 vCPUs (Intel Xeon).", "Together these used 2.8 vCPU-hours."]}}